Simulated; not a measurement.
{"formula": "Yb2SnNbO6", "space_group": "C2/m", "property": "band gap", "method": {"name": "HSE06, without phonons or spin–orbit coupling", "program": "dft", "known_error": "We have no test on such magnets, and in our tests on 44 magnetic insulators of 3d metals HSE06 missed the measured gap by 0.7 eV on average."}, "notes": ["HSE06 with spin–orbit coupling isn't set up here for magnets.", "Spin–orbit coupling, which is left out, splits a partly filled f shell, and may change this gap markedly.", "The remaining notes are on the crystal's structure and ground state.", "r²SCAN binds trivalent Yb too weakly, by about 0.6 eV for each Yb atom beyond its usual error, and divalent YbCl₂ by 0.4, in our tests against measurement. It also puts Yb's filled 4f levels too high, which narrows the gap of a compound of divalent Yb or closes it.", "r²SCAN can give a metal moments that are too large, or that the real one lacks, and can choose the wrong order."], "caution": "The crystal's structure or ground state is in some doubt; see the notes after the results.", "values": {"band_gap_eV": 0.14, "gap_type": "direct", "valence_top_at": "Γ", "conduction_bottom_at": "Γ", "least_direct_gap_eV": 0.14, "band_gap_with_spin_orbit_eV": null, "sizes_of_the_largest_moments_within_atomic_spheres_μB": {"Yb": 0.74}}, "structure": {"cell": {"a": 10.317, "b": 5.632, "c": 5.496, "beta": 116.58}, "sites": [["Yb", "4i", 0.2463, 0, 0.7032], ["Sn", "2a", 0, 0, 0], ["Nb", "2d", 0, 0.5, 0.5], ["O", "4i", 0.3238, 0, 0.1463], ["O", "8j", 0.0975, 0.257, 0.3705]], "relaxed_in": "r²SCAN", "starting_structure": "a calculated one from the Alexandria database"}, "ground_state": {"method": "r²SCAN", "program": "dft", "energy_above_hull_meV_per_atom": 245, "band_gap_eV": 0.0, "band_gap_with_spin_orbit_eV": 0.0, "magnetic_order": "ferromagnetic", "kind_of_order_is_decided_in_this_method": false}, "notes_on_the_results": {"notes": ["Both edges belong to the minority spin.", "The remaining notes are on the crystal's structure and ground state.", "The crystal's relaxation moved far from the starting structure.", "The magnetic order is undecided, since the lowest states are too close to rank with confidence.", "With an open 4f shell on Yb, the crystal may really have a gap: in our tests r²SCAN left none in NaYbS₂, to which HSE06 gave 2.2 eV."]}, "run_times": {"this_property": ["HSE06 single point with band energies, 2 runs (10 atoms, 5×5×5 k-mesh, spin-polarised): 20 min (bands at 5 k-points) and 28 min (bands at 14 k-points) on 16 vCPUs (Intel Xeon).", "PBEsol+U single point (10 atoms, 24 k-points, spin-polarised): 21 s on 4 vCPUs (Intel Xeon).", "HSE06 single point (10 atoms, 5×5×5 k-mesh, spin-polarised): 55 min on 16 vCPUs (Intel Xeon).", "Together these used 28 vCPU-hours."]}}